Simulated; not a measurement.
{"conductor": "Ru (hcp)", "grain_boundary": "asymmetric 86° boundary (8 -9 1 5)/(4 -3 -1 -15)", "guest": "O", "series": ["O at the asymmetric 86° boundary (8 -9 1 5)/(4 -3 -1 -15) of Ru (hcp)", "7.72 guests per nm² at the asymmetric 86° boundary (8 -9 1 5)/(4 -3 -1 -15) of Ru (hcp)"], "method_of_the_energies": "Plane-wave PAW DFT in our DFT code, at 0 K, without vibrations or spin–orbit coupling. The periodic cell has 244 atoms, and two boundaries about 16 Å apart, which an inversion makes alike. r²SCAN relaxed its atoms (to 0.015 eV/Å, on a coarser mesh, and without the program's test for saddles) and its third vector. The energies are single points on a mesh of 20 k-points in the whole zone, in a single layer along the normal, with a Gaussian smearing of 0.15 eV extrapolated to none, and with the search for lower electronic states on. Those in PBEsol and RPBE are on r²SCAN's structures, scaled evenly to each method's own bulk volume. The plane waves fade out smoothly around 540 eV in r²SCAN, 510 eV in PBEsol and 510 eV in RPBE. The segregation energy is the mean cost of moving a guest to the boundary from the perfect crystal, so a negative one favours the boundary. In the perfect crystal the guest has the lowest of 3 forms that r²SCAN relaxed, in holes that a learned potential proposed or in an atom's place. That cell is fixed, and has 144 sites and 66 k-points. Any of the host's atoms that are gained or lost count at the bulk's energy. The clean boundary has the same cutoffs and k-points.", "method_of_the_resistance": "Landauer transmission at zero bias between two semi-infinite perfect crystals, from plane-wave PAW DFT in our DFT code, in r²SCAN, PBEsol and LAK (the meta-GGA of Lebeda, Aschebrock and Kümmel), all on one structure. The junction's potential comes from a slab of 355 atoms, with about 15 Å or more of each crystal, k-points that span 38 Å or more, a Gaussian smearing of 0.1 eV and no search for lower electronic states. Each crystal's potential comes from a bulk run of its own. The plane waves fade out smoothly around 540 eV in r²SCAN, 510 eV in PBEsol and 570 eV in LAK. The conductance per area, G, is averaged over the electrons' energies at 300 K, with the atoms at rest, and is summed over 52 inequivalent k-points in r²SCAN, on a fixed mesh of 10×10. With G₁ and G₂ the perfect crystals' ballistic conductances, the specific resistance is 1/G − (1/G₁ + 1/G₂)/2, a formula that takes the arriving electrons' directions to be randomised. 1 fΩ m² is 10⁻¹⁵ Ω m². The junction is one boundary of the periodic cell, cut midway to the next on each side, and not relaxed again. The program's second, refined self-consistent run was left out.", "structure_found_by": "The clean boundary is the lowest that r²SCAN relaxed after a search on learned potentials. Each of its repeats was given 8 guests. 2 independent searches, and one more from their best, made 4,188 trials on the learned NEP89 and PET-MAD-XS, many with annealing, that varied the guests' places and the host's atoms. The learned PET-MAD ranked the best, and another learned potential annealed the lowest again. r²SCAN relaxed 10 candidates, and this is the lowest that ended soundly, as the relaxation's mesh ranked them. No larger repeat was tried, and the search kept the boundary to a layer about 10 Å thick. The host could rebuild, so the added resistance includes any change of the host's own form, and the segregation energy any gain that the clean boundary's search had missed.", "tests": "For three lone O and C atoms at such boundaries in Ru and Cu, finer meshes at the boundary changed the segregation energy by at most 0.025 eV (2.5%). A finer sum over k-points, with 15 Å of each crystal in place of 11, changed the added resistance by at most 3% of itself. Thicker grains weren't tested with a guest. Without one, grains about 1.7 times as thick changed the resistance by 7% in MoSi2, by 4% in Cu and by under 2% in seven other conductors. On 15 ordered grain boundaries in 11 conductors, 25 Å of each crystal in the slab changed the resistance by at most 0.5%. As a second code, SIESTA with TBtrans repeated 21 of our smaller general boundaries and faults in PBEsol, on the same structures and by the same formula. Of those, 9 had guests, and all were drawn at random. Our DFT code's whole resistance differed from SIESTA's by a median 0.9%, and by at most 19%.", "lab_check": "We found no usable measurement of what a known amount of an impurity adds to a boundary's resistance. On elemental metals' clean boundaries this method missed its lab check, as in earlier studies, since real polycrystals resisted up to several times as much. These energies haven't been compared with measurements.", "geometry": {"chosen": "At random, from the boundaries with unlike planes on the two sides that fit a small periodic cell, are turned by over 15° and lie over 10° from a symmetric one. It stands for a general boundary, but isn't a draw from a real film's.", "lower grain": {"plane": "(8 -9 1 5)", "along_x": "[0 -1 1 -2]"}, "upper grain": {"plane": "(4 -3 -1 -15)", "along_x": "[-2 -5 7 0]"}, "disorientation_deg": 86, "that_smallest_equivalent_rotation's_axis_from_the_boundary's_normal_deg": 52, "largest_strain_of_either_grain_in_the_plane_percent": 0.14, "r²SCAN_lattice_constants_A": [2.704, 2.704, 4.262]}, "doubts": ["Some of these results are doubtful; see the notes after them."], "guests_per_nm2": 7.72, "segregation_energy_eV": {"r²SCAN": -2.72, "PBEsol": -2.78, "RPBE": -2.59}, "resistance": {"r²SCAN": {"specific_resistance_fOhm_m2": 0.993, "conductance_per_fOhm_m2": 0.6241, "perfect_crystal's_ballistic_conductance_per_fOhm_m2": {"lower grain": 1.53, "upper grain": 1.76}, "percent_of_channels_reflected": {"lower grain": 59.3, "upper grain": 64.6}, "percent_that_must_reflect_for_want_of_a_channel_at_the_same_wavevector_of_this_cell": {"lower grain": 0.0, "upper grain": 13.0}, "change_in_the_resistance_on_every_other_k_point_percent": 0.0}, "PBEsol": {"specific_resistance_fOhm_m2": 0.977, "conductance_per_fOhm_m2": 0.629, "perfect_crystal's_ballistic_conductance_per_fOhm_m2": {"lower grain": 1.53, "upper grain": 1.75}, "percent_of_channels_reflected": {"lower grain": 58.8, "upper grain": 64.1}, "percent_that_must_reflect_for_want_of_a_channel_at_the_same_wavevector_of_this_cell": {"lower grain": 0.0, "upper grain": 13.0}, "change_in_the_resistance_on_every_other_k_point_percent": -0.1}, "LAK": {"specific_resistance_fOhm_m2": 1.02, "conductance_per_fOhm_m2": 0.6157, "perfect_crystal's_ballistic_conductance_per_fOhm_m2": {"lower grain": 1.54, "upper grain": 1.77}, "percent_of_channels_reflected": {"lower grain": 59.9, "upper grain": 65.2}, "percent_that_must_reflect_for_want_of_a_channel_at_the_same_wavevector_of_this_cell": {"lower grain": 0.0, "upper grain": 13.0}, "change_in_the_resistance_on_every_other_k_point_percent": 0.0}}, "its_range_across_methods_as_percent_of_their_mean": 3.9, "resistivity_that_one_such_boundary_across_a_line_every_10_nm_would_add_uOhm_cm": {"r²SCAN": 9.93, "PBEsol": 9.77, "LAK": 10.2}, "the_clean_boundary": {"r²SCAN_energy_J_m2": 2.27, "specific_resistance_fOhm_m2": {"r²SCAN": 0.814, "PBEsol": 0.816, "LAK": 0.822}}, "added_resistance": {"fOhm_m2": {"r²SCAN": 0.179, "PBEsol": 0.162, "LAK": 0.194}, "as_percent_of_the_clean": {"r²SCAN": 21.9, "PBEsol": 19.8, "LAK": 23.6}, "agreement": "Every method has the resistance rise.", "fOhm_m2_on_every_other_k_point": {"r²SCAN": 0.172, "PBEsol": 0.155, "LAK": 0.187}}, "the_boundary": {"about": "In r²SCAN, against the perfect crystal with as many atoms. An atom is disturbed if its dozen or so nearest neighbours lie, as a root mean square, over 0.26 Å from their places on either side. Those counts, the distances and the holes are of the host's atoms alone. A guest's neighbours reach to 1.25 times its shortest bond to another element, allowing for the atoms' sizes.", "guests": [{"height_over_the_boundary's_plane_A": 0.9, "neighbours_A": [["Ru", 2.05], ["Ru", 2.06], ["Ru", 2.09], ["Ru", 2.09]], "Voronoi_volume_A3": 11.9, "Bader_charge_e": -0.96}, {"height_over_the_boundary's_plane_A": 0.9, "neighbours_A": [["Ru", 1.98], ["Ru", 2.03], ["Ru", 2.2], ["Ru", 2.26]], "Voronoi_volume_A3": 11.2, "Bader_charge_e": -0.95}, {"height_over_the_boundary's_plane_A": 0.2, "neighbours_A": [["Ru", 2.03], ["Ru", 2.04], ["Ru", 2.1], ["Ru", 2.26]], "Voronoi_volume_A3": 11.2, "Bader_charge_e": -0.96}, {"height_over_the_boundary's_plane_A": -0.6, "neighbours_A": [["Ru", 2.02], ["Ru", 2.08], ["Ru", 2.09], ["Ru", 2.18]], "Voronoi_volume_A3": 12.8, "Bader_charge_e": -0.96}, {"height_over_the_boundary's_plane_A": 0.0, "neighbours_A": [["Ru", 1.97], ["Ru", 1.98], ["Ru", 2.0]], "Voronoi_volume_A3": 13.3, "Bader_charge_e": -0.94}, {"height_over_the_boundary's_plane_A": 0.7, "neighbours_A": [["Ru", 1.99], ["Ru", 2.02], ["Ru", 2.08], ["Ru", 2.14]], "Voronoi_volume_A3": 11.8, "Bader_charge_e": -0.97}, {"height_over_the_boundary's_plane_A": 0.0, "neighbours_A": [["Ru", 1.98], ["Ru", 2.02], ["Ru", 2.06], ["Ru", 2.08]], "Voronoi_volume_A3": 11.7, "Bader_charge_e": -0.97}, {"height_over_the_boundary's_plane_A": -0.4, "neighbours_A": [["Ru", 2.04], ["Ru", 2.06], ["Ru", 2.1], ["Ru", 2.11]], "Voronoi_volume_A3": 12.2, "Bader_charge_e": -0.97}], "the_guest_in_the_bulk": {"sort": "an added atom", "neighbours_A": [["Ru", 1.88], ["Ru", 1.91], ["Ru", 1.91], ["Ru", 1.91]], "Voronoi_volume_A3": 9.9, "Bader_charge_e": -0.98}, "host's_atoms_gained_by_each_repeat": -2, "with_the_guests": {"repeat's_area_A2": 103.6, "excess_volume_A3_per_A2": 0.84, "disturbed_atoms_per_nm2": 35.7, "thickness_of_their_layer_A": 6.5, "change_in_pairs_within_3.24_A_per_nm2": {"Ru–Ru": -39.6}, "shortest_distances_A": {"Ru–Ru": {"here": 2.48, "in_the_bulk": 2.64}}, "roomiest_hole's_distance_to_its_atoms_A": {"here": 2.7, "in_the_bulk": 1.89}}, "clean": {"repeat's_area_A2": 103.6, "excess_volume_A3_per_A2": 0.33, "disturbed_atoms_per_nm2": 38.6, "thickness_of_their_layer_A": 6.7, "change_in_pairs_within_3.24_A_per_nm2": {"Ru–Ru": -19.3}, "shortest_distances_A": {"Ru–Ru": {"here": 2.38, "in_the_bulk": 2.64}}, "roomiest_hole's_distance_to_its_atoms_A": {"here": 2.19, "in_the_bulk": 1.89}}}, "structure": {"repeat_in_the_plane_A": [[9.7382, 0.0, 0.0], [0.3638, 10.6345, 0.0]], "lower_crystal": {"fills_the_heights_below_A": -0.13, "vectors_A": [[9.7382, 0.0, 0.0], [0.3638, 10.6345, 0.0], [1.1266, -2.4437, 0.2608]], "atoms_A": [["Ru", 15.355, 1.09, -0.022], ["Ru", 13.862, 0.629, 2.108]]}, "atoms_between_A": [["Ru", 5.619, 1.092, -0.02], ["Ru", 4.483, 9.542, 0.02], ["Ru", 7.105, 9.275, 0.233], ["Ru", 5.607, 7.102, 0.291], ["Ru", 8.228, 6.832, 0.5], ["Ru", 6.736, 4.657, 0.547], ["Ru", 9.364, 4.39, 0.752], ["Ru", 7.859, 2.221, 0.799], ["Ru", 0.745, 1.953, 1.011], ["Ru", 9.346, 10.406, 1.061], ["Ru", 2.235, 10.137, 1.277], ["Ru", 0.734, 7.959, 1.315], ["Ru", 3.356, 7.7, 1.551], ["Ru", 1.87, 5.522, 1.585], ["Ru", 4.489, 5.252, 1.814], ["Ru", 2.995, 3.076, 1.838], ["Ru", 5.614, 2.811, 2.059], ["Ru", 4.129, 0.625, 2.103], ["Ru", 6.748, 0.37, 2.316], ["Ru", 5.61, 8.818, 2.36], ["Ru", 8.241, 8.552, 2.599], ["Ru", 6.748, 6.37, 2.636], ["Ru", 9.362, 6.111, 2.855], ["Ru", 7.862, 3.941, 2.884], ["Ru", 0.759, 3.695, 3.111], ["Ru", 9.021, 1.482, 3.135], ["Ru", 1.901, 1.205, 3.343], ["Ru", 0.749, 9.647, 3.414], ["Ru", 3.375, 9.407, 3.649], ["Ru", 1.869, 7.239, 3.73], ["Ru", 4.506, 6.986, 3.881], ["Ru", 3.012, 4.819, 3.957], ["Ru", 5.616, 4.55, 4.185], ["Ru", 4.137, 2.343, 4.21], ["Ru", 6.774, 2.085, 4.402], ["Ru", 5.606, 10.557, 4.474], ["Ru", 8.25, 10.272, 4.669], ["Ru", 6.723, 8.11, 4.732], ["Ru", 9.328, 7.815, 4.934], ["Ru", 7.874, 5.657, 5.006], ["Ru", 0.76, 5.385, 5.214], ["Ru", 8.996, 3.216, 5.246], ["Ru", 1.873, 2.957, 5.387], ["Ru", 0.367, 0.78, 5.394], ["Ru", 1.831, 8.927, 5.735], ["Ru", 3.009, 0.448, 5.757], ["Ru", 2.987, 6.534, 5.967], ["Ru", 4.443, 8.741, 6.003], ["Ru", 5.576, 6.263, 6.289], ["Ru", 4.133, 4.021, 6.29], ["Ru", 6.758, 3.793, 6.432], ["Ru", 5.286, 1.673, 6.515], ["Ru", 6.783, 9.768, 6.708], ["Ru", 7.831, 1.308, 6.711], ["Ru", 7.787, 7.446, 7.044], ["Ru", 9.375, 9.605, 7.049], ["Ru", 0.391, 2.363, 7.399], ["Ru", 8.955, 4.672, 7.467], ["Ru", 1.951, 4.583, 7.468], ["O", 4.145, 7.404, 7.481], ["Ru", 2.925, 2.149, 7.645], ["O", 1.424, 8.721, 7.721], ["O", 9.184, 6.523, 8.099], ["O", 6.465, 6.272, 8.104], ["Ru", 4.589, 0.046, 8.256], ["O", 0.357, 0.522, 8.274], ["Ru", 2.521, 10.254, 8.557], ["O", 7.523, 1.387, 8.822], ["Ru", 6.665, 4.462, 8.889], ["O", 2.079, 6.017, 8.984], ["O", 8.833, 9.308, 8.985], ["Ru", 4.113, 3.862, 9.058], ["Ru", 6.876, 9.063, 9.13], ["Ru", 4.342, 8.394, 9.301], ["Ru", 8.636, 2.892, 9.505], ["Ru", 1.442, 3.246, 9.522], ["Ru", 1.771, 7.936, 9.645], ["Ru", 5.827, 2.069, 9.691], ["Ru", 8.931, 7.317, 9.921], ["Ru", 3.323, 1.512, 10.105], ["Ru", 6.244, 6.73, 10.121], ["Ru", 0.63, 0.892, 10.319], ["Ru", 3.641, 6.09, 10.364], ["Ru", 7.819, 0.214, 10.509], ["Ru", 0.995, 5.523, 10.668], ["Ru", 5.469, 10.294, 10.841], ["Ru", 8.196, 4.957, 10.928], ["Ru", 2.898, 9.715, 11.098], ["Ru", 5.528, 4.282, 11.186], ["Ru", 10.028, 9.145, 11.389], ["Ru", 2.951, 3.716, 11.498], ["Ru", 7.396, 8.535, 11.648], ["Ru", 0.235, 3.118, 11.72], ["Ru", 4.757, 7.92, 11.847], ["Ru", 7.391, 2.493, 11.931], ["Ru", 4.801, 1.909, 12.176], ["Ru", 2.151, 7.345, 12.205], ["Ru", 9.263, 6.74, 12.426], ["Ru", 2.163, 1.317, 12.456], ["Ru", 9.268, 0.716, 12.676], ["Ru", 6.635, 6.153, 12.692], ["Ru", 4.038, 5.568, 12.919], ["Ru", 6.66, 0.128, 12.94], ["Ru", 1.395, 4.962, 13.199], ["Ru", 4.398, 10.171, 13.238], ["Ru", 8.502, 4.371, 13.457], ["Ru", 1.777, 9.576, 13.476], ["Ru", 5.9, 3.761, 13.721], ["Ru", 8.898, 9.002, 13.79], ["Ru", 3.285, 3.159, 13.995], ["Ru", 6.264, 8.384, 14.014], ["Ru", 0.658, 2.567, 14.246], ["Ru", 3.66, 7.805, 14.29], ["Ru", 7.77, 1.976, 14.495], ["Ru", 1.018, 7.198, 14.559], ["Ru", 5.167, 1.391, 14.772], ["Ru", 8.147, 6.607, 14.8], ["Ru", 2.531, 0.786, 15.006], ["Ru", 5.522, 6.01, 15.058], ["Ru", 9.653, 0.212, 15.28], ["Ru", 2.907, 5.416, 15.328], ["Ru", 7.39, 10.237, 15.511], ["Ru", 0.274, 4.816, 15.577]], "upper_crystal": {"fills_the_heights_above_A": 15.695, "vectors_A": [[-9.7382, 0.0, 0.0], [-0.3638, -10.6345, 0.0], [-2.6212, -0.5951, 0.2604]], "atoms_A": [["Ru", 10.02, 4.823, 15.586], ["Ru", 10.396, 2.581, 14.241]]}}, "notes_on_the_results": {"doubts": ["The host has changed its form, which the added resistance includes. With the guests taken out again, r²SCAN relaxes it to 1.12 eV a repeat above the clean form, where it has 0.869 fΩ m² against the clean form's 0.814.", "Fewer than two of the independent searches ended on a form that r²SCAN puts within 0.03 J/m² of this one, so a lower one may well exist."]}, "run_times": ["search for the boundary's low forms, on the learned potentials NEP89, PET-MAD-XS and PET-MAD, 3 runs: 3,799 to 3,826 s each on 32 vCPUs (AMD EPYC).", "anneals by molecular dynamics, and relaxations with a learned potential, and not DFT (244 atoms): 483 s on one shared H100.", "r²SCAN relaxation of a form of the boundary, in our DFT code, 10 runs (244 to 246 atoms): 20 to 41 s each on one H100.", "r²SCAN single points of the grains' perfect crystals, in our DFT code, 2 runs (2 atoms): 8 to 21 s each on one H200.", "r²SCAN relaxation of the clean boundary, in our DFT code (232 atoms): 12 s on one H200.", "relaxations of the guest in the perfect crystal's holes, on the learned potential PET-MAD (145 atoms): 95 s on 16 vCPUs (Intel Xeon).", "r²SCAN relaxation of the guest in the perfect crystal, in our DFT code, 3 runs (144 to 145 atoms): 184 to 344 s each on 16 vCPUs (AMD EPYC).", "r²SCAN single point of the perfect supercell, in our DFT code (144 atoms): 56 s on 16 vCPUs (AMD EPYC).", "r²SCAN single point of the guest in the perfect crystal, in our DFT code (145 atoms): 90 s on one H200.", "r²SCAN single point of the perfect supercell, in our DFT code (144 atoms): 72 s on one H200.", "PBEsol relaxation of the bulk, in our DFT code (2 atoms): 8 s on 16 vCPUs (AMD EPYC).", "PBEsol single point of the guest in the perfect crystal, in our DFT code (145 atoms): 56 s on one H200.", "PBEsol single point of the perfect supercell, in our DFT code (144 atoms): 40 s on one H200.", "RPBE relaxation of the bulk, in our DFT code (2 atoms): 9 s on 16 vCPUs (AMD EPYC).", "RPBE single point of the guest in the perfect crystal, in our DFT code (145 atoms): 57 s on one H200.", "RPBE single point of the perfect supercell, in our DFT code (144 atoms): 44 s on one H200.", "r²SCAN single point of the bicrystal with its guests, in our DFT code (244 atoms): 315 s on one H100.", "PBEsol single point of the bicrystal with its guests, in our DFT code (244 atoms): 100 s on one H100.", "PBEsol single points of the grains' perfect crystals, in our DFT code (2 atoms): 9 s on one H200.", "RPBE single point of the bicrystal with its guests, in our DFT code (244 atoms): 60 s on one H100.", "RPBE single points of the grains' perfect crystals, in our DFT code (2 atoms): 10 s on one H200.", "r²SCAN single point of the bicrystal, in our DFT code (232 atoms): 176 s on one H200.", "PBEsol single point of the bicrystal, in our DFT code (232 atoms): 81 s on one H200.", "RPBE single point of the bicrystal, in our DFT code (232 atoms): 50 s on one H200.", "r²SCAN transmission in our DFT code, 2 runs (347 to 355 atoms): 383 to 388 s each on one H100.", "PBEsol transmission in our DFT code (355 atoms): 341 s on one H100.", "LAK transmission in our DFT code (355 atoms): 407 s on one H100.", "r²SCAN transmission in our DFT code (349 atoms): 325 s on one H200.", "PBEsol transmission in our DFT code (349 atoms): 302 s on one H200.", "LAK transmission in our DFT code (349 atoms): 375 s on one H200.", "r²SCAN relaxation of the boundary with its guests taken out again, in our DFT code (228 atoms): 62 s on one H100."]}